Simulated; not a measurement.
{"formula": "Zn3P6N12Cl", "space_group": "R3m", "property": "band gap", "method": {"name": "HSE06, without phonons or spin–orbit coupling", "program": "dft", "known_error": "In our tests HSE06 and r²SCAN disagreed on which magnets are half-metals, as on Co₂MnSi and Co₂FeSi, and we have no test of one spin's gap against measurement."}, "notes": ["HSE06 exaggerates a metal's splitting of the spins, and can make a half-metal of one that really has no such gap, or no moments.", "The calculation keeps the crystal's symmetry, so it could miss a gap that needs orbitals or charges to order, or atoms to pair."], "caution": "The crystal's structure or ground state is in some doubt; see the notes after the results.", "structure": {"cell": {"a": 11.624, "c": 7.158}, "sites": [["Zn", "9b", 0.1196, 0.8804, 0], ["P", "18c", 0.0012, 0.2482, 0.6209], ["N", "9b", 0.0922, 0.9078, 0.5866], ["N", "9b", 0.183, 0.817, 0.2121], ["N", "18c", 0.0018, 0.2781, 0.8455], ["Cl", "3a", 0, 0, 0.0783]], "relaxed_in": "r²SCAN", "starting_structure": "a calculated one from the Materials Project"}, "values": {"band_gap_eV": 0.0, "gap_of_one_spin_eV": 5.61}, "ground_state": {"method": "r²SCAN", "program": "dft", "energy_above_hull_meV_per_atom": 40, "band_gap_eV": 0.0, "magnetic_order": "ferromagnetic", "kind_of_order_is_decided_in_this_method": false}, "notes_on_the_results": {"notes": ["It is a half-metal in HSE06: the majority spin has a gap of 5.61 eV, with the Fermi level about 0.4 eV above the gap's lower edge.", "In r²SCAN it is a half-metal too.", "The remaining notes are on the crystal's structure and ground state.", "The magnetic order is undecided, since the lowest states are too close to rank with confidence. DFT often gives a metal weak moments that the real one lacks, so this one's may not be real.", "The ground state's Fermi level lies about 0.2 eV below a gap of about 4.2 eV, with 1 hole between them for every 22 atoms. A functional without exact exchange, or a high symmetry, can spread out a carrier that the real crystal traps."]}, "run_times": {"this_property": ["HSE06 single point with band energies (22 atoms, 4×4×4 k-mesh, bands at 7 k-points, spin-polarised): 3.3 min on 16 vCPUs (Intel Xeon)."]}}